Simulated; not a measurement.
{"formula": "HfCrSi", "space_group": "Pnma", "property": "magnetic ground state among collinear orders", "method": {"name": "r²SCAN", "program": "dft", "known_error": "On metals of V to Ni other than oxides and halides in our tests, it told rightly whether a magnet has a net moment or is an antiferromagnet in 82 of 96, made strong magnets' net moments 14% too large on average, and gave moments to 13 of 22 that have no magnetic order."}, "notes": ["The moments are spins alone, and a site's is that within a sphere whose radius is about 0.4 of its atom's shortest bond.", "The values with spin–orbit coupling rest on a further run, with no atom moved and the spins started along c. All the others leave it out.", "r²SCAN puts the magnetic metals Cr, Fe and Co too low in energy beside many of their compounds, so one that has been made can seem unstable, most of all where that element is among its competing phases.", "r²SCAN can give a metal moments that are too large, or that the real one lacks, and can choose the wrong order.", "r²SCAN's large moments on Cr made several metals' volumes over 5% too large in our tests."], "caution": "Some of these results are doubtful; see the notes after them.", "values": {"magnetic_order": "antiferromagnetic", "kind_of_order_is_decided_in_this_method": true, "net_moment_μB_per_formula_unit": 0.0, "site_moments_μB": {"Hf": [0.13, -0.13], "Cr": [2.52, -2.52]}, "with_spin_orbit": {"sizes_of_spin_moments_μB": {"Cr": 2.52}}, "without_it_on_the_same_k_points": {"sizes_of_spin_moments_μB": {"Cr": 2.52}}, "list_of_orders": [{"order": "the ground state's order (spins opposed in all of the Cr–Cr pairs at 2.69 Å and none at 4.48 Å)", "energy_meV_per_magnetic_atom": -314}, {"order": "spins opposed in all of the Cr–Cr pairs at 2.69 Å and half at 4.48 Å", "energy_meV_per_magnetic_atom": -232}, {"order": "spins opposed in all of the Cr–Cr pairs at 2.69 Å and all at 4.48 Å", "energy_meV_per_magnetic_atom": -193}, {"order": "spins opposed in half of the Cr–Cr pairs at 2.69 Å and none at 4.48 Å", "energy_meV_per_magnetic_atom": -95}, {"order": "parallel spins", "energy_meV_per_magnetic_atom": 0}]}, "structure": {"cell": {"a": 6.634, "b": 3.645, "c": 7.854}, "sites": [["Hf", "4c", 0.034, 0.25, 0.1701], ["Cr", "4c", 0.1316, 0.25, 0.5587], ["Si", "4c", 0.2624, 0.25, 0.8638]], "relaxed_in": "r²SCAN", "starting_structure": "a calculated one from the Materials Project"}, "ground_state": {"method": "r²SCAN", "program": "dft", "energy_above_hull_meV_per_atom": 11}, "notes_on_the_results": {"notes": ["By their coarse meshes of k-points, the list's energies can be several meV off.", "The crystal lies 11 meV per atom above another structure of this formula, one built by analogy with a form of HfVSi, in space group P4/nmm.", "Spins are opposed in all of the Cr–Cr pairs at 2.69 Å and in none at 3.65 Å. The spins form alternating (010) layers, 1.8 Å apart.", "This is the lowest state found from 24 collinear starts. The list's distances and energies, per Cr, are from rougher runs with fewer k-points, on one structure close to the final one. With the two compared states relaxed and with the full k-points, this state lies 220 meV per Cr below parallel spins. The list leaves out further states, from +7.8 up."]}}